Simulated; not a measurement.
{"material": "amorphous Ge₉Se₈₁S₁₀", "family": "selector and phase-change alloys", "design": {"base": "Se", "second": "Ge", "second_percent": 9, "third": "S", "third_percent": 10, "fourth": null, "fourth_percent": 0}, "nominal_atomic_percent": {"Ge": 9.0, "S": 10.0, "Se": 81.0}, "method": "One cell of this glass, which learned potentials quenched from the melt and DFT then relaxed. One cell's values scatter about the glass's. The melts were cooled under a load, which was chosen to bring six trial glasses near their measured densities. So fast a quench leaves more disorder than a real glass has, and the composition may really crystallise or unmix. VASP then calculated the cells in r²SCAN+rVV10 at one k-point, without spin. A cell counts as relaxed if no force is over 0.15 eV/Å. A learned potential proposes how the ions follow a strain or a field, and directions in which it slides are pinned. That can leave one cell's modulus a fifth too high. The moduli are Voigt's averages, an upper bound. Neighbours are counted within 0.4 Å of the sum of their covalent radii but not across four-membered rings, and their means are over the atoms. The mean bond length averages each kind of bond's median. The formation energy is from the elements' crystals and molecules, whose runs had their own cutoff and k-meshes, with no correction. The electrons' responses are plain r²SCAN's. The spectrum is of independent electrons on a finer mesh, with the empty bands raised by HSE06's shift. Tauc's line is fitted where α is 100,000 to 400,000 per cm. The index is at 1550 nm, from that spectrum alone. The index leaves out the defects' absorption, below the Tauc gap or under 0.25 eV in r²SCAN. A nearly gapless cell's index can be a fifth from the others'.", "check_against_measurements": {"summary": "Against measurements on chalcogenide films and glasses, this method's mean error, and its root-mean-square error in a change, were: density 3% low and 4% (32 cases, and 1 with no value); Young's modulus 14% low and 20% (32 cases); index 7% high and 11% (18 cases); dielectric constant κ 4% high and 24% (8 cases, and 2 with no value); Tauc gap 22% low and 29% (27 cases). Over amorphous materials of all sorts, they were 1% high and 2% for 50 bond lengths, and 1% high and 13% for 53 coordination numbers. Between like materials the Tauc gap did no better than predicting no change. There were too few cases to judge dielectric constant κ. No formation energy or thermal conductivity was compared.", "properties": {"density": {"bar": "met", "least_change_taken_as_resolved": "10%"}, "Young's modulus": {"bar": "missed, with an error in a change of 20%, against a bar of 13% and 44% for predicting no change", "least_change_taken_as_resolved": "22%"}, "refractive index": {"bar": "missed, with an error in a change of 11%, against a bar of 3.5% and 22% for predicting no change", "least_change_taken_as_resolved": "13%"}, "mean bond length": {"bar": "missed, with an error in a change of 2.7% among films, against a bar of 2% and 22% for predicting no change", "least_change_taken_as_resolved": "4%"}, "mean coordination number": {"bar": "missed, with an error in a change of 13% (15% among films), against a bar of 10% and 69% for predicting no change", "least_change_taken_as_resolved": "17%"}}, "failed": {"Tauc gap, between like materials": "an error in a change of 29%, against a bar of 9% and 24% for predicting no change"}}, "atoms_in_the_cell": {"Ge": 9, "S": 10, "Se": 81}, "density_g_per_cm3": 4.074, "youngs_modulus_gpa": 12.762, "mean_coordination": 2.18, "mean_bond_length_angstrom": 2.343, "formation_energy_ev_per_atom": 0.009, "static_dielectric_constant": 7.762, "refractive_index": 2.538, "tauc_gap_ev": 1.594, "bulk_modulus_gpa": 11.002, "shear_modulus_gpa": 4.883, "electronic_dielectric_constant": 6.461, "hse06_gap_between_levels_at_gamma_ev": 1.958, "failures": [], "structure_from_the_learned_potential": {"cubic_cell_side_angstrom": 14.504, "positions_angstrom": {"Ge": [[5.087, 12.274, 2.81], [3.975, 0.21, 4.905], [13.142, 5.87, 4.386], [10.208, 12.214, 8.054], [3.22, 9.85, 8.41], [4.989, 9.079, 1.593], [11.595, 14.165, 10.662], [1.75, 1.05, 13.928], [8.181, 8.69, 12.479]], "S": [[14.288, 3.756, 0.488], [6.262, 9.852, 12.351], [11.574, 13.816, 7.316], [11.146, 9.207, 3.594], [0.051, 10.59, 13.58], [7.267, 12.357, 3.339], [4.733, 11.201, 0.903], [4.457, 14.416, 2.73], [1.616, 1.362, 11.71], [10.714, 10.668, 13.459]], "Se": [[11.542, 1.409, 4.406], [4.355, 5.237, 12.024], [4.465, 14.463, 9.024], [1.79, 4.556, 3.236], [3.731, 11.233, 4.452], [8.12, 10.442, 5.666], [7.499, 6.423, 12.457], [1.805, 11.426, 7.254], [0.216, 3.501, 9.567], [9.533, 9.17, 10.578], [5.893, 1.428, 12.18], [0.002, 5.798, 9.308], [9.663, 12.861, 10.271], [13.089, 12.273, 4.27], [13.062, 4.01, 13.08], [9.794, 5.468, 6.036], [9.541, 9.035, 14.419], [5.858, 8.752, 10.406], [4.535, 12.702, 6.133], [14.443, 10.174, 7.951], [1.316, 13.858, 10.855], [1.195, 12.729, 1.731], [1.36, 0.728, 7.242], [11.557, 9.572, 11.763], [3.111, 7.842, 7.044], [6.642, 4.167, 0.82], [8.85, 5.784, 10.57], [0.23, 10.58, 10.237], [12.595, 6.262, 13.18], [5.261, 2.014, 5.75], [0.975, 8.569, 14.186], [8.053, 12.34, 7.058], [9.362, 13.564, 0.446], [6.477, 0.359, 10.188], [3.05, 6.597, 1.073], [7.811, 12.97, 13.277], [3.375, 4.624, 5.076], [11.346, 2.026, 10.544], [12.039, 8.11, 1.868], [5.811, 14.09, 13.67], [5.211, 4.737, 8.363], [12.913, 14.345, 3.229], [9.025, 8.951, 7.22], [5.507, 10.455, 8.816], [2.204, 9.32, 10.541], [8.044, 3.615, 10.467], [11.062, 0.351, 13.996], [4.66, 7.756, 14.162], [1.68, 0.782, 4.922], [8.833, 4.82, 1.373], [5.35, 5.198, 4.048], [9.427, 2.338, 11.88], [10.124, 2.878, 1.229], [14.395, 3.821, 4.355], [8.225, 2.255, 7.598], [13.788, 11.439, 0.888], [6.482, 6.667, 7.918], [14.078, 7.26, 2.689], [6.002, 3.215, 2.863], [8.055, 10.795, 1.941], [10.221, 3.36, 7.035], [3.547, 5.523, 9.806], [11.105, 10.034, 7.54], [7.094, 8.807, 2.729], [0.166, 7.248, 12.472], [7.33, 0.811, 5.965], [13.424, 7.363, 6.205], [3.428, 2.592, 0.121], [5.25, 7.756, 6.182], [12.558, 13.509, 12.738], [12.566, 6.244, 8.055], [13.12, 13.672, 8.902], [9.589, 1.593, 3.165], [10.834, 5.349, 3.966], [14.281, 1.605, 0.728], [3.453, 12.92, 10.488], [2.323, 13.28, 14.296], [11.089, 11.343, 3.243], [2.074, 2.713, 8.306], [2.568, 4.396, 13.349], [3.205, 8.23, 2.886]]}}, "structure_relaxed_by_dft": {"cubic_cell_side_angstrom": 14.429, "positions_angstrom": {"Ge": [[5.084, 12.2, 2.74], [3.996, 0.208, 4.835], [13.069, 5.783, 4.368], [10.157, 12.212, 7.957], [3.166, 9.878, 8.445], [4.952, 9.0, 1.564], [11.54, 14.109, 10.586], [1.746, 1.033, 13.892], [8.165, 8.645, 12.378]], "S": [[14.176, 3.704, 0.654], [6.236, 9.802, 12.308], [11.523, 13.85, 7.246], [11.035, 9.107, 3.578], [14.387, 10.528, 13.497], [7.266, 12.248, 3.284], [4.727, 11.118, 0.833], [4.456, 14.353, 2.652], [1.635, 1.507, 11.687], [10.621, 10.65, 13.429]], "Se": [[11.482, 1.424, 4.365], [4.357, 5.143, 11.993], [4.556, 0.02, 9.0], [1.767, 4.387, 3.237], [3.758, 11.166, 4.405], [8.124, 10.284, 5.663], [7.435, 6.389, 12.278], [1.824, 11.475, 7.245], [0.073, 3.374, 9.277], [9.527, 9.164, 10.492], [5.813, 1.471, 12.19], [14.332, 5.685, 9.297], [9.584, 12.844, 10.187], [12.897, 12.174, 4.318], [12.99, 3.937, 13.144], [9.691, 5.463, 5.968], [9.504, 8.933, 14.327], [5.856, 8.708, 10.334], [4.63, 12.644, 6.044], [14.375, 10.163, 7.836], [1.348, 13.982, 10.726], [1.208, 12.631, 1.7], [1.552, 0.683, 7.25], [11.525, 9.613, 11.732], [2.986, 7.85, 7.124], [6.63, 4.097, 0.752], [8.864, 5.73, 10.469], [0.094, 10.509, 10.143], [12.459, 6.168, 13.181], [5.283, 2.019, 5.692], [0.899, 8.526, 14.09], [7.976, 12.214, 7.01], [9.389, 13.558, 0.491], [6.526, 0.399, 10.248], [3.019, 6.465, 1.099], [7.801, 12.91, 13.291], [3.359, 4.596, 5.056], [11.296, 2.05, 10.539], [11.941, 8.0, 1.869], [5.812, 14.025, 13.671], [5.166, 4.676, 8.29], [12.852, 14.23, 3.249], [9.139, 8.871, 7.207], [5.455, 10.47, 8.808], [2.126, 9.354, 10.555], [7.995, 3.566, 10.41], [11.054, 0.408, 13.913], [4.571, 7.679, 14.068], [1.679, 0.673, 4.888], [8.818, 4.843, 1.213], [5.318, 5.202, 3.998], [9.36, 2.302, 11.861], [10.143, 2.928, 1.2], [14.321, 3.736, 4.468], [8.228, 2.209, 7.595], [13.663, 11.417, 0.885], [6.39, 6.649, 7.893], [14.002, 7.139, 2.632], [6.02, 3.208, 2.837], [8.009, 10.683, 1.876], [10.168, 3.397, 7.027], [3.543, 5.495, 9.793], [11.168, 10.082, 7.441], [7.06, 8.687, 2.675], [0.096, 7.171, 12.404], [7.364, 0.81, 5.903], [13.32, 7.338, 6.13], [3.409, 2.576, 0.229], [5.11, 7.761, 6.207], [12.488, 13.407, 12.659], [12.45, 6.246, 8.011], [13.059, 13.616, 8.818], [9.513, 1.699, 3.171], [10.773, 5.23, 3.926], [14.232, 1.54, 0.822], [3.449, 12.96, 10.468], [2.305, 13.168, 14.157], [10.968, 11.241, 3.181], [2.089, 2.788, 8.119], [2.559, 4.355, 13.35], [3.16, 8.186, 2.857]]}}, "run_times": ["melt and quench on a learned NEP in LAMMPS, and an anneal on PET-MAD-S 1.6, 6 runs (100 atoms): 1,220 to 1,337 s each on 4 vCPUs (AMD EPYC).", "r²SCAN+rVV10 relaxation in VASP, 6 runs (100 atoms): 725 to 4,110 s each on 16 vCPUs (AMD EPYC, Intel Xeon).", "r²SCAN response to a field in VASP, 4 runs (100 atoms): 2,512 to 3,212 s each on 16 vCPUs (AMD EPYC).", "r²SCAN+rVV10 force constants in VASP, 4 runs (100 atoms): 513 to 1,329 s each on 16 vCPUs (AMD EPYC, Intel Xeon).", "r²SCAN+rVV10 elastic constants in VASP, 6 runs (100 atoms): 918 to 1,626 s each on 16 vCPUs (AMD EPYC, Intel Xeon).", "HSE06 levels in VASP, 4 runs (100 atoms): 176 to 260 s each on 16 vCPUs (AMD EPYC, Intel Xeon).", "r²SCAN optical spectrum in VASP, 4 runs (100 atoms): 633 to 1,398 s each on 16 vCPUs (AMD EPYC, Intel Xeon)."]}